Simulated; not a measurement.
{"fragment": "SiH3", "formula": "SiH3", "covered_by": "Ni*, 24 in the cell, or 22.9 a nm²", "face": "δ-Ni₂Si(100)", "about": "Part of a network of reactions for the thermal atomic layer deposition of Ni2Si on itself. The slab was cut from the crystal at rev-vdW-DF2's lattice (a = 5.016, b = 3.715, c = 7.040 Å), and is 6.9 Å thick, with its lowest 44% of atoms held and Ni outermost. In rev-vdW-DF2 it had the lowest surface energy, by only 1 to 3%, of 57 endings of 9 low-index faces that aren't polar, each in its smallest cell, at chemical potentials midway between those of the film's equilibria with its two neighbouring solids. In rev-vdW-DF2's tests of this slab with Cl, CO and an adatom, a finer k-mesh than the energies' moved an energy of adsorption by up to 0.007 eV (0.5%), a wider cell (where the site was the same) by 0.009 eV (0.7%), and more held layers by 0.07 eV (5.0%), where the percentages are of those energies' mean size. The film is taken to be this form of the crystal, though it may grow in another, or be amorphous.", "method": "Plane-wave PAW DFT in our DFT code. rev-vdW-DF2 made the structures and vibrations, from starts that learned potentials proposed, and r²SCAN+rVV10, optB88-vdW and RPBE are single points on those structures. optB88-vdW is close kin to rev-vdW-DF2, so their agreement shows little. RPBE has no dispersion, so it binds large fragments too weakly, to the slab and to each other. A star marks what is adsorbed. Energies are electronic, with no zero-point energy unless they say so. PET-MAD ran with D3 dispersion. The slab is Ni48Si24, with its lowest 32 atoms held, in a cell of 1.05 nm² by 25 Å, with a dipole correction. Its k-mesh is 2×2 shifted for structures and 3×3 for energies, which are extrapolated from a Gaussian smearing of 0.2 eV. Each energy had a search for lower electronic states. rev-vdW-DF2's also tested for a magnet, and the other methods have spin only where it found one. In a bond or a structure the slab's atoms are marked (s) and the layer's (l), and z is from the slab's highest atom under the layer alone. Atoms count as bonded within 1.22 times the sum of their covalent radii plus 0.1 Å, and hollows of different stacking aren't told apart. Wavenumbers are with the slab held still, so by the reduced mass the stretch of a bond to one of its atoms is too low, by up to about half where that atom is much the lighter. The layer is held still too, so the stretch of a heavy atom's bond to one of its light atoms can be several times too low. The layer serves as the surface. Its atoms stay near their places in the lowest arrangement found in which all touch the slab, and none of the slab's moves by over about 1.8 Å. Each energy is taken against that layer alone. Whatever the equation names is added to the whole layer. Whether such a layer would form, or last at a process's temperature, isn't tested here.", "the_layer_alone_in_rev-vdW-DF2": {"copies_by_their_bonds": {"Ni to 1 Ni": 8, "Ni to 3 Ni and 2 Si": 4, "Ni to 3 Ni": 4, "Ni to 1 Ni and 1 Si": 4, "Ni to 4 Ni and 1 Si": 4}, "contacts_of_bonding_length_between_copies": {"Ni–Ni": 72}}, "known_errors": ["Against 9 binding energies of H, O and small molecules on Ru, Rh and Ir, derived from measurements, the mean absolute error was 0.33 eV (29% of the mean size) in rev-vdW-DF2, 0.49 (43%) in r²SCAN+rVV10, 0.33 (29%) in optB88-vdW and 0.29 (25%) in RPBE. In rev-vdW-DF2, all of them were too strong. RPBE's error is mostly that of NH₃ and two alkanes, which it binds too weakly or not at all. In rev-vdW-DF2, 7 differences between them of over 0.2 eV (0.61 on average) were 25% off, and 100% had the right sign. So rev-vdW-DF2 missed our pass mark (0.2 eV and 25%, with differences under 50% off and 85% right in sign). Trends between faces are barely tested. No measured case had a halogen, a precursor or a large ligand, or was on Mo or a compound.", "That check is of clean faces. Among spectators only two values were checked, water's binding among O on Ru and CO's barrier to burning among O on Rh (with 0.44 of a layer, against the measured 0.5), and the mean absolute error was 0.18 eV (20% of the mean size) in rev-vdW-DF2, 0.33 (37%) in r²SCAN+rVV10, 0.18 (21%) in optB88-vdW and 0.27 (30%) in RPBE. These are too few for a pass.", "A lower arrangement may exist. A fragment that is no step's reactant has seldom had such a start.", "Of 161 random states and tops on covered faces, a search twice as long from another seed found one lower by over 0.1 eV for 29 (18%), by 1.12 eV at most, and only a higher one for 25. It found one for 1 of the 2 that had none.", "In 14 random cases with no spin in the narrower cells, VASP's r²SCAN+rVV10 gave the saddles' heights over their two ends within 0.008 eV of this program's on average (1.0% of their mean size), and 0.04 eV at worst."], "search": "The learned potential PET-MAD relaxed 32 starts, and then 16 changes to the lowest. Another learned potential relaxed the lowest again, with more starts. DFT relaxed 3 of the proposed structures.", "reaction": "SiH4(g) → SiH3* + 0.5 H2(g)", "its_energy_eV": {"covered": {"rev-vdW-DF2": -2.28, "r²SCAN+rVV10": -2.34, "optB88-vdW": -2.11, "RPBE": -1.69, "range": "0.65 eV, 31% of their mean size (0.23 eV without RPBE)", "signs": "agree"}, "clean": {"rev-vdW-DF2": -1.87, "r²SCAN+rVV10": -2.19, "optB88-vdW": -1.64, "RPBE": -1.3}}, "rise_from_the_clean_face_eV": {"rev-vdW-DF2": -0.4, "r²SCAN+rVV10": -0.15, "optB88-vdW": -0.47, "RPBE": -0.39, "range": "0.32 eV, 91% of their mean size (0.32 eV without RPBE)", "signs": "agree"}, "in_rev-vdW-DF2": {"bonded": "Si to 5 Ni; H to 1 Ni (×2)", "bonded_on_the_clean_face": "Si to 3 Ni; H to 1 Ni (×2)", "bonds_to_the_slab_Å": {"Si1–Ni(l)": [2.24, 2.26, 2.26, 2.82, 2.83], "H2–Ni(l)": [1.58], "H4–Ni(l)": [1.58]}, "own_bonds_Å": {"Si1–H2": 1.7, "Si1–H3": 1.49, "Si1–H4": 1.7}, "bader_charge_e": 0.17, "bader_charges_e": {"Si1": 1.72, "H2": -0.46, "H3": -0.62, "H4": -0.46}, "work_function_eV": {"the_layer_alone": 4.95, "with_it": 5.0}, "moment_of_the_cell_μB": {"the_layer_alone": 10.81, "with_it": 8.64}, "wavenumbers_cm-1": "144 243 313 375 433 615 659 1032 1094 1530 1569 2125", "structure_Å": "Si1 0.00 0.00 3.35; H2 -0.15 1.62 3.86; H3 -0.63 -0.67 4.53; H4 1.62 -0.07 3.86; Ni(l) -0.25 -0.25 1.14; Ni(l) 0.29 -2.39 1.87; Ni(l) -2.40 0.16 1.88; Ni(l) 1.96 -0.61 2.41; Ni(l) -0.72 1.93 2.41"}, "doubts": ["Some of these results are doubtful; see the notes after them."], "notes_on_the_results": {"doubts": ["SiH3* has a moment in r²SCAN+rVV10 that differs from rev-vdW-DF2's by over 2 μB, so that energy may include the slab's own magnetism.", "The layer alone has a moment in r²SCAN+rVV10 that differs from rev-vdW-DF2's by over 2 μB, so that energy may include the slab's own magnetism."]}, "run_times": ["a search for a fragment's layers with the learned potential PET-MAD (97 atoms): 2,556 s on 16 vCPUs (AMD EPYC).", "anneals by molecular dynamics, and relaxations with a learned potential, and not DFT (96 atoms): 114 s on one shared H100.", "relaxations with a learned potential, and not DFT, 2 runs (96 to 100 atoms): 1 to 16 s each on one shared H100.", "rev-vdW-DF2 relaxation of a slab in our DFT code, 8 runs (96 to 100 atoms): 199 to 913 s each on 16 vCPUs (AMD EPYC, Intel Xeon).", "rev-vdW-DF2 single point on a slab in our DFT code, with a search for lower electronic states, 4 runs (96 to 100 atoms): 377 to 910 s each on 16 vCPUs (AMD EPYC, Intel Xeon).", "a search for a fragment's poses with the learned potential PET-MAD (100 atoms): 275 s on 16 vCPUs (AMD EPYC).", "r²SCAN+rVV10 single point on a slab in our DFT code, with a search for lower electronic states, 2 runs (96 to 100 atoms): 1,243 to 1,286 s each on 16 vCPUs (AMD EPYC, Intel Xeon).", "optB88-vdW single point on a slab in our DFT code, with a search for lower electronic states, 2 runs (96 to 100 atoms): 595 to 943 s each on 16 vCPUs (Intel Xeon).", "RPBE single point on a slab in our DFT code, with a search for lower electronic states, 2 runs (96 to 100 atoms): 241 to 274 s each on 16 vCPUs (AMD EPYC).", "rev-vdW-DF2 force constants of an adsorbate by finite differences in our DFT code (100 atoms): 674 s on 16 vCPUs (AMD EPYC)."]}